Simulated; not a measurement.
{"formula": "Ca10Ge16B6O51", "space_group": "Pba2", "property": "relaxed structure and ground state", "method": {"name": "revPBE", "program": "dft", "in_general": "The crystal is relaxed with density functional theory in a plane-wave PAW code, using revPBE, a GGA functional, with spin. DFT starts from a learned potential's guess (PET-MAD or PET-OMat) where that lies near the starting structure, and from the starting structure too where the guess goes far. A few collinear magnetic orders are tried wherever a moment survives, and the relaxation keeps the starting symmetry unless such an order lowers it. All this is at 0 K, for perfectly ordered crystals, without zero-point energy, spin–orbit coupling, a Hubbard U or long-range dispersion forces."}, "values": {"volume_Å3_per_atom": 12.04, "density_g_per_cm3": 4.06, "formation_energy_eV_per_atom": -2.054, "band_gap_eV": 2.83, "least_direct_gap_eV": 2.9, "magnetic_order": "none"}, "structure": {"cell": {"a": 15.419, "b": 26.912, "c": 4.817}, "sites": [["Ca", "4c", 0.0085, 0.1003, -0.0001], ["Ca", "4c", 0.1145, 0.7954, 0.0123], ["Ca", "4c", 0.1382, 0.6469, 1], ["Ca", "4c", 0.147, 0.2234, 0.0127], ["Ca", "4c", 0.2422, 0.9237, 0.0312], ["Ge", "4c", 0.0085, 0.7155, 0.5125], ["Ge", "4c", 0.0414, 0.4223, 0.5178], ["Ge", "4c", 0.0819, 0.3461, 0.0191], ["Ge", "4c", 0.1073, 0.9939, 0.5098], ["Ge", "4c", 0.1462, 0.5252, 0.5141], ["Ge", "4c", 0.1896, 0.1298, 0.5184], ["Ge", "4c", 0.216, 0.0492, 0.0168], ["Ge", "4c", 0.2165, 0.3227, 0.5243], ["B", "4c", 0.0201, 0.1781, 0.4856], ["B", "4c", 0.1218, 0.8809, 0.4945], ["B", "4c", 0.1995, 0.7227, 0.5472], ["O", "2a", 0, 0, 0.6715], ["O", "4c", 0.0036, 0.382, 0.7876], ["O", "4c", 0.005, 0.2278, 0.3295], ["O", "4c", 0.0168, 0.6689, 0.2505], ["O", "4c", 0.0252, 0.1813, 0.7755], ["O", "4c", 0.048, 0.8546, 0.3651], ["O", "4c", 0.0566, 0.5565, 0.3529], ["O", "4c", 0.0686, 0.2885, 0.7861], ["O", "4c", 0.1037, 0.1594, 0.3361], ["O", "4c", 0.1057, 0.4701, 0.6802], ["O", "4c", 0.1119, 0.4006, 0.2486], ["O", "4c", 0.1105, 0.7179, 0.6944], ["O", "4c", 0.1122, 0.0408, 0.2462], ["O", "4c", 0.1164, 0.9343, 0.3472], ["O", "4c", 0.1267, 0.882, 0.7843], ["O", "4c", 0.1454, 0.0919, 0.7874], ["O", "4c", 0.1487, 0.3013, 0.2509], ["O", "4c", 0.1791, 0.3633, 0.7914], ["O", "4c", 0.1841, 0.9935, 0.7887], ["O", "4c", 0.1865, 0.5651, 0.7831], ["O", "4c", 0.1996, 0.7223, 0.2597], ["O", "4c", 0.201, 0.8571, 0.3451], ["O", "4c", 0.2198, 0.5045, 0.2481], ["O", "4c", 0.2372, 0.7694, 0.6943], ["O", "4c", 0.2454, 0.604, 0.2482], ["O", "4c", 0.2488, 0.1786, 0.6929]], "relaxed_in": "revPBE", "starting_structure": "a measured one from the Crystallography Open Database", "before_relaxation": {"space_group": "Pba2", "cell": {"a": 15.119, "b": 26.338, "c": 4.714}, "sites": [["Ca", "4c", 0.0071, 0.0986, 0], ["Ca", "4c", 0.1161, 0.7956, 0.0095], ["Ca", "4c", 0.138, 0.6457, 0.9988], ["Ca", "4c", 0.1468, 0.2235, 0.0119], ["Ca", "4c", 0.2459, 0.9247, 0.0261], ["Ge", "4c", 0.0088, 0.7155, 0.5107], ["Ge", "4c", 0.0412, 0.4223, 0.517], ["Ge", "4c", 0.0807, 0.3461, 0.018], ["Ge", "4c", 0.1074, 0.9942, 0.511], ["Ge", "4c", 0.147, 0.5252, 0.5138], ["Ge", "4c", 0.1885, 0.1293, 0.5162], ["Ge", "4c", 0.2154, 0.0493, 0.0168], ["Ge", "4c", 0.2147, 0.3232, 0.5212], ["B", "4c", 0.0198, 0.1785, 0.4807], ["B", "4c", 0.1249, 0.8808, 0.4898], ["B", "4c", 0.2007, 0.7227, 0.5388], ["O", "2a", 0, 0, 0.6728], ["O", "4c", 0.0018, 0.3822, 0.7872], ["O", "4c", 0.0064, 0.2285, 0.3211], ["O", "4c", 0.0176, 0.6677, 0.2529], ["O", "4c", 0.0253, 0.1812, 0.7718], ["O", "4c", 0.0499, 0.854, 0.3587], ["O", "4c", 0.057, 0.5561, 0.3537], ["O", "4c", 0.0675, 0.2891, 0.7823], ["O", "4c", 0.1031, 0.158, 0.3273], ["O", "4c", 0.1071, 0.47, 0.6805], ["O", "4c", 0.1112, 0.4007, 0.2461], ["O", "4c", 0.1114, 0.7183, 0.6914], ["O", "4c", 0.1118, 0.0413, 0.2458], ["O", "4c", 0.1161, 0.9351, 0.3399], ["O", "4c", 0.1291, 0.8822, 0.7827], ["O", "4c", 0.1448, 0.0909, 0.7845], ["O", "4c", 0.1466, 0.3016, 0.2507], ["O", "4c", 0.1763, 0.3639, 0.7859], ["O", "4c", 0.1844, 0.9942, 0.7861], ["O", "4c", 0.1877, 0.5651, 0.7825], ["O", "4c", 0.2009, 0.7224, 0.2555], ["O", "4c", 0.2032, 0.8576, 0.3379], ["O", "4c", 0.2208, 0.5046, 0.2487], ["O", "4c", 0.2399, 0.7699, 0.6934], ["O", "4c", 0.2451, 0.6028, 0.2493], ["O", "4c", 0.2478, 0.1779, 0.6922]]}}, "measured": ["The calculation began from the structure of COD 4326211 (Inorganic Chemistry, 2011, doi:10.1021/ic2008254)."], "notes_on_the_results": {"notes": ["Relaxed Ca₁₀Ge₁₆B₆O₅₁: space group Pba2, 166 atoms in the primitive cell, 12.04 Å³ per atom, 4.06 g/cm³", "Neighbours: Ca1 and Ca3 have 8 O (7 at 2.30 to 2.72 and 1 at 3.13 to 3.22 Å) [more O from 3.40 Å]. Ca2 has 8 O at 2.47 to 2.67 Å. Ca4 has 8 O at 2.39 to 2.67 Å. Ca5 has 8 O (7 at 2.33 to 2.56 and 1 at 3.15 Å). Ge1, Ge2, Ge4, Ge5, Ge6 and Ge8 have 4 O at 1.77 to 1.84 Å [GeO₄ tetrahedron, angles 102 to 123°]. Ge3 and Ge7 have 6 O at 1.89 to 1.96 Å [GeO₆ octahedron, angles 84 to 96°]. B1, B2 and B3 have 4 O at 1.38 to 1.60 Å. O1 has 2 Ge at 1.84 Å (130° apart) and 2 Ca at 3.13 Å. O2, O4, O8, O11, O13, O16, O17, O18, O19, O20, O23 and O25 have 2 Ge at 1.78 to 1.96 Å (120 to 126° apart) and 1 Ca at 2.30 to 2.56 Å. O3, O9, O12, O14, O22, O24 and O26 have 1 B at 1.55 to 1.60 Å, 1 Ge at 1.77 to 1.81 Å (B–O–Ge 121 to 128°) and 2 Ca at 2.42 to 2.72 Å. O5, O15 and O21 have 1 B at 1.38 to 1.40 Å and 3 Ca at 2.38 to 2.65 Å. O6 has 2 B at 1.48 and 1.49 Å (131° apart) and 2 Ca at 2.31 and 2.55 Å. O7 and O10 have 2 Ge at 1.79 to 1.80 Å (126 to 127° apart) and 1 Ca at 3.15 to 3.22 Å. The shortest Ca–B distance is 3.12 Å, Ge–Ge 3.21 Å, Ca–Ca 3.39 Å and Ca–Ge 3.40 Å.", "Formation energy: −2.054 eV per atom, from fcc Ca (space group Fm-3m), Ge (space group Fd-3m), α-rhombohedral B (space group R-3m) and O₂ molecules.", "Magnetism: no moments survive from a start with parallel spins.", "Band gap (revPBE): 2.83 eV, indirect, from the zone-boundary point k = (0, 0, 0.5) to Γ. The least direct gap is 2.90 eV, at Γ. Here k is in the reciprocal axes of the conventional cell."]}, "run_times": {"this_calculation": ["The learned potential PET-MAD, first guess at the structure, which DFT may not use (166 atoms): 63 s on 4 vCPUs (Intel Xeon).", "revPBE single point, 2 runs (166 atoms): 1.9 min (8 k-points, spin-polarised) and 2.5 min (20 k-points) on 16 vCPUs (AMD EPYC).", "revPBE relaxation (166 atoms, 8 k-points, 6 steps): 2.1 min on 16 vCPUs (AMD EPYC).", "revPBE single point with band energies, 2 runs (166 atoms, 8 k-points): 4.1 min (bands at 23 k-points) and 5.0 min (bands at 27 k-points) on 16 vCPUs (AMD EPYC).", "Together these used 4.2 vCPU-hours."]}}